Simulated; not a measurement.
{"formula": "C10H22Cl2CuN2O8S2", "space_group": "P-1", "property": "orbital make-up of the electronic states", "method": {"name": "r²SCAN+rVV10, with Löwdin's projections of the states", "program": "our DFT code", "known_error": "In our tests on 61 crystals, our DFT code and VASP agreed within 0.05 eV on a centre and 1 point on a share nine times in ten, but another choice of orbitals often changes a share by 10 to 60% of itself, and typically moves a centre by 0.1 eV, or by 0.3 for an early metal's d and 0.7 for a metal's p."}, "notes": ["Our DFT code projects the states on free atoms' orbitals, made orthogonal by Löwdin's method, and our own script averages over energy, so counts and shares are approximate.", "A shell's centre is the mean energy of the middle 80% of its filled states, over all its element's atoms, and its marks are the means around their 10% and 90% points. Its count includes its share of the bonds, so a formally empty shell has one too.", "Energies are from the valence-band top, and states are counted down to −12 eV. A shell may have gaps between its marks, so its centre is a mean and needn't be a level. Weight in a distant band can pull a mark far out, and the centre too.", "The shares of the highest filled and the lowest empty state are means over any states that are degenerate with them. Those within 0.3 eV can differ, since a flatter band nearby can outweigh that state.", "The rest of the states lies in shells that aren't named, such as most elements' outer s, or in no orbital, as between the atoms. Most metals' empty p shells aren't projected on, so their neighbours' counts and shares take in part of that weight.", "The remaining notes are on the crystal's structure and ground state.", "Without a U, the gap in r²SCAN+rVV10 of a compound with moments on an open d shell can be several times too narrow.", "r²SCAN+rVV10 can choose the wrong magnetic order, or give one to a crystal that really has none."], "caution": "Some of these results are doubtful; see the notes after them.", "values": {"filled_shells": {"N 2p": {"electrons_per_atom": 3.6, "centre_eV": -6.19, "lower_mark_eV": -10.1, "upper_mark_eV": -2.6}, "H 1s": {"electrons_per_atom": 0.6, "centre_eV": -6.12, "lower_mark_eV": -10.5, "upper_mark_eV": -3.4}, "Cu 3d": {"electrons_per_atom": 9.4, "centre_eV": -2.76, "lower_mark_eV": -4.7, "upper_mark_eV": -1.7}, "C 2p": {"electrons_per_atom": 2.9, "centre_eV": -5.96, "lower_mark_eV": -9.0, "upper_mark_eV": -3.7}, "O 2p": {"electrons_per_atom": 4.7, "centre_eV": -4.49, "lower_mark_eV": -9.1, "upper_mark_eV": -2.2}, "S 3p": {"electrons_per_atom": 3.9, "centre_eV": -4.08, "lower_mark_eV": -7.9, "upper_mark_eV": -1.4}, "Cl 3p": {"electrons_per_atom": 1.4, "centre_eV": -9.11, "lower_mark_eV": -9.3, "upper_mark_eV": -7.2}}, "shares_within_0.3_eV_of_the_valence_band_top_percent": {"S 3p": 37, "Cu 3d": 25, "N 2p": 22, "H 1s": 7, "C 2p": 4, "the rest": 5}, "shares_within_0.3_eV_of_the_conduction_band_bottom_percent": {"Cu 3d": 43, "S 3p": 27, "N 2p": 17, "H 1s": 5, "C 2p": 2, "the rest": 6}, "shares_of_the_highest_filled_state_percent": {"S 3p": 39, "Cu 3d": 23, "N 2p": 21, "H 1s": 7, "C 2p": 4, "the rest": 5}, "shares_of_the_lowest_empty_state_percent": {"Cu 3d": 45, "S 3p": 26, "N 2p": 16, "H 1s": 5, "C 2p": 2, "the rest": 7}, "other_spins_edge_below_the_valence_band_top_eV": 1.38, "other_spins_edge_above_the_conduction_band_bottom_eV": 2.83, "top_and_bottom_have_opposite_spins": true}, "structure": {"cell": {"a": 6.844, "b": 8.028, "c": 9.39, "alpha": 98.33, "beta": 111.37, "gamma": 110.43}, "sites": [["N", "2i", 0.2528, 0.242, 0.1738], ["H", "2i", 0.0227, 0.0734, 0.6655], ["H", "2i", 0.0537, 0.3335, 0.3636], ["H", "2i", 0.1941, 0.2617, 0.522], ["H", "2i", 0.2031, 0.9769, 0.6252], ["H", "2i", 0.1868, 0.3371, 0.1518], ["H", "2i", 0.3109, 0.3245, 0.9159], ["H", "2i", 0.3647, 0.1354, 0.3628], ["H", "2i", 0.4225, 0.697, 0.035], ["H", "2i", 0.4638, 0.3792, 0.421], ["H", "2i", 0.4228, 0.5466, 0.783], ["H", "2i", 0.4324, 0.7697, 0.7868], ["Cu", "1a", 0, 0, 0], ["C", "2i", 0.085, 0.9661, 0.6799], ["C", "2i", 0.1172, 0.2289, 0.3912], ["C", "2i", 0.3115, 0.2468, 0.3436], ["C", "2i", 0.418, 0.2598, 0.9791], ["C", "2i", 0.4701, 0.3035, 0.1547], ["O", "2i", 0.0255, 0.4911, 0.8361], ["O", "2i", 0.1744, 0.8172, 0.1642], ["O", "2i", 0.1909, 0.7596, 0.4083], ["O", "2i", 0.3869, 0.6542, 0.2808], ["S", "2i", 0.2515, 0.0078, 0.8923], ["Cl", "2i", 0.1815, 0.6849, 0.255]], "relaxed_in": "r²SCAN+rVV10", "starting_structure": "a measured one from the Crystallography Open Database"}, "ground_state": {"method": "r²SCAN+rVV10", "program": "our DFT code", "energy_above_hull_meV_per_atom": 531, "magnetic_order": "ferromagnetic", "kind_of_order_is_decided_in_this_method": false}, "notes_on_the_results": {"notes": ["What a shell has below the lowest energy that is counted, as in the 2s bands of N, O and F, is left out, so its count can be short. That limit may run through a band here, so the marks and centres of N 2p and H 1s may depend on it.", "The remaining notes are on the crystal's structure and ground state.", "The magnetic order is undecided, since the lowest states are too close to rank with confidence.", "The gap depends on the order: in r²SCAN+rVV10 and on the same k-points, another state, with opposed spins and no net moment, has a gap that is 0.06 eV wider."]}, "run_times": {"this_property": ["Our DFT code, r²SCAN+rVV10 single point with density of states (47 atoms, 60 k-points, 560-point k-mesh for the density of states, spin-polarised): 4.1 min on 16 vCPUs (AMD EPYC)."]}}